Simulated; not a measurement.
{"formula": "CdAl2Se4", "space_group": "Fd-3m", "property": "effective masses", "method": {"name": "r²SCAN without spin–orbit coupling or phonons, as the bare bands' conductivity masses, averaged over each edge's carriers at 300 K", "program": "The DFT code and BoltzTraP2 26.3.1", "known_error": "In our tests against HSE06 with spin–orbit coupling, r²SCAN's mean masses were 8% off for the electrons of 12 semiconductors and 13% off for the holes of nine, which were mostly too light."}, "notes": ["The distance to the next band is the least at one k-point, among the states within 0.1 eV of the edge.", "Coordinates of k are in the reciprocal axes of the conventional cell.", "The remaining notes are on the crystal's structure and ground state.", "A real form can lie above another if it is made at high pressure or temperature. DFT can also misrank two forms, as r²SCAN puts rutile above anatase, and hcp Co above bcc.", "The gap in r²SCAN is typically 20 to 30% too narrow, by our tests."], "caution": "Some of these results are doubtful; see the notes after them.", "structure": {"origin_choice": 2, "cell": {"a": 10.865}, "sites": [["Cd", "8a", 0.125, 0.125, 0.125], ["Al", "16d", 0.5, 0.5, 0.5], ["Se", "32e", 0.2636, 0.2636, 0.2636]], "relaxed_in": "r²SCAN", "starting_structure": "a calculated one from the Materials Project"}, "values": {"electron_mass_mₑ": 0.13, "electron_density_of_states_mass_mₑ": 0.12, "effective_density_of_conduction_states_at_300_K_per_cm3": 1.1e+18, "conduction_bottom_at": "Γ", "distance_to_the_next_conduction_band_eV": 0.16, "hole_mass_mₑ": 0.64, "hole_density_of_states_mass_mₑ": 5.2, "effective_density_of_valence_states_at_300_K_per_cm3": 3e+20, "valence_top_at": "near k = (0.4, 0.4, 0)", "distance_to_the_next_valence_band_eV": 0.0}, "ground_state": {"method": "r²SCAN", "program": "dft", "energy_above_hull_meV_per_atom": 58, "magnetic_order": "none"}, "notes_on_the_results": {"notes": ["With spin–orbit coupling the valence top is at Γ, so the holes' masses may differ from these.", "The remaining notes are on the crystal's structure and ground state.", "The crystal lies 58 meV per atom above another structure of this formula, a measured one (COD 1537367) in space group I-4."]}, "run_times": {"this_property": ["r²SCAN single point with band energies, 2 runs (14 atoms, 3×3×3 k-mesh): 7 s (bands at 1 k-point) and 9 s (bands at 16 k-points) on 4 vCPUs (AMD EPYC).", "r²SCAN single point with band energies, 5 runs (14 atoms, 3×3×3 k-mesh): from 12 s (bands at 84 k-points) to 25 s (bands at 320 k-points) on 16 vCPUs (AMD EPYC), summing to 87 s.", "BoltzTraP2, band interpolation and Boltzmann transport (14 atoms, 10 bands, 569 irreducible k-points): 10 s on 4 vCPUs (AMD EPYC).", "Together these used 25 vCPU-minutes."]}}